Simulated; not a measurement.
{"material": "amorphous Sn₂Ta₂O₉ on GaN", "family": "amorphous insulators on GaN and silicon carbide", "design": {"channel": "GaN", "host": "Ta", "guest": "Sn", "share": 0.5, "nitrogen": 0}, "what": "one periodic stack of amorphous Sn₂Ta₂O₉ and GaN(0001), with two interfaces", "formula": "Ga120Sn16Ta16H18N120O81", "method": "Quenched from the melt with the learned potential PET-MAD, and partly relaxed in r²SCAN with the channel's inner planes held. The barriers use this stack's line-up, HSE06 edges for the channel, and dielectric-dependent PBE0 edges for the vibrating glass. The channel is two mirrored halves, whose backs are capped with hydrogen and face each other across a gap.", "check_against_measurements": {"summary": "Barriers for holes were compared with 18 photoemission values from three groups, mostly of simple oxides on GaN. A change of insulator within one group's values was 0.63 eV off, against 1.03 eV for predicting no change, but among the metal oxides alone it was hardly better than predicting no change. Barriers for electrons failed the same check (1.6 eV off, no better than no change), and oxynitrides, the interface's own dipole and the other properties are unchecked.", "properties": {"barrier for holes": {"bar": "missed, with an error in a change of 0.63 eV, where 0.5 was allowed and predicting no change gives 1.03", "least_change_taken_as_resolved": "0.65 eV"}}, "failed": {"barrier for electrons": "an error in a change of 1.63 eV, against a bar of 0.50 and 1.60 for predicting no change"}}, "known_limit": "Against 12 measured cases on GaN and SiC, ten of this method's conduction edges were within about 0.8 eV, as often high as low. MgO's was about 3 eV too low, and that of an oxide of Al and Ti 1.5 eV too high. So a change in the barrier for electrons between insulators was no better than predicting none.", "caveats": ["By our own rule, a cell is partly crystallised if its cations' strongest Bragg peak is over half a perfect crystal's. Glassy ones have 0.15 to 0.4 of it, and some lie between.", "The hybrid's gaps of these glasses can miss those of real films by about 2 eV either way. Silica's is 9.9 eV against a measured 8.9 (Afanas'ev and Stesmans, 2000), and MgO's barriers on GaN are 2.3 eV for holes and 0.1 for electrons, against a measured 1.2 and 2.8 (Supardan and colleagues, 2019)."], "against_photoemission": "This very pair wasn't compared. In the check's Ta₂O₅ on GaN, the insulator's conduction edge over the channel's valence edge is 0.78 eV above one group's measured value, and the barrier for holes is 0.44 eV above one group's measured value. This design may miss by another amount.", "quench_ps": 13.8, "partly_crystallised": false, "strongest_bragg_peak_of_the_cations": 0.329, "barriers_ev": {"electrons": 0.022, "holes": 1.402}, "r2scan_gap_at_one_k_point_ev": 1.947, "largest_force_left_ev_angstrom": 0.087, "structure_from_learned_potential": {"lattice_angstrom": [[9.567, 5.524, 0.0], [-9.567, 5.524, 0.0], [0.0, 0.0, 46.319]], "sites_fractional": [["Ga", 0.0011, 0.5022, 0.6063], ["Ga", 0.1657, 0.8335, 0.6041], ["Ga", 0.9936, 0.9953, 0.6068], ["Ga", 0.1657, 0.331, 0.6037], ["Ga", 0.3314, 0.6658, 0.605], ["Ga", 0.3267, 0.1657, 0.6081], ["Ga", 0.4981, 0.4988, 0.6043], ["Ga", 0.6644, 0.8328, 0.6062], ["Ga", 0.5015, 0.0043, 0.6079], ["Ga", 0.663, 0.3315, 0.604], ["Ga", 0.8293, 0.6624, 0.6062], ["Ga", 0.8327, 0.1709, 0.6064], ["N", 0.1665, 0.6658, 0.5911], ["N", 0.3357, 0.004, 0.5928], ["N", 0.1602, 0.1612, 0.5918], ["N", 0.3325, 0.4996, 0.5909], ["N", 0.4983, 0.8357, 0.5931], ["N", 0.4958, 0.331, 0.5917], ["N", 0.666, 0.667, 0.5915], ["N", 0.8282, 0.0018, 0.5925], ["N", 0.6653, 0.167, 0.5913], ["N", 0.8328, 0.4986, 0.5923], ["N", 0.9946, 0.8292, 0.5917], ["N", 0.9997, 0.3356, 0.5919], ["Ga", 0.1666, 0.6663, 0.5495], ["Ga", 0.3347, 0.0015, 0.5506], ["Ga", 0.166, 0.1652, 0.55], ["Ga", 0.3334, 0.5001, 0.5492], ["Ga", 0.5001, 0.8344, 0.5504], ["Ga", 0.4988, 0.3324, 0.5498], ["Ga", 0.667, 0.6671, 0.5497], ["Ga", 0.8329, 0.0005, 0.5504], ["Ga", 0.6664, 0.1661, 0.5498], ["Ga", 0.8337, 0.5002, 0.5499], ["Ga", 0.999, 0.8329, 0.5499], ["Ga", 0.9995, 0.3336, 0.5499], ["N", 0.0, 0.5, 0.5359], ["N", 0.1667, 0.8333, 0.5359], ["N", 0.0, 0.0, 0.5359], ["N", 0.1667, 0.3333, 0.5359], ["N", 0.3333, 0.6667, 0.5359], ["N", 0.3333, 0.1667, 0.5359], ["N", 0.5, 0.5, 0.5359], ["N", 0.6667, 0.8333, 0.5359], ["N", 0.5, 0.0, 0.5359], ["N", 0.6667, 0.3333, 0.5359], ["N", 0.8333, 0.6667, 0.5359], ["N", 0.8333, 0.1667, 0.5359], ["Ga", 0.0, 0.5, 0.4936], ["Ga", 0.1667, 0.8333, 0.4936], ["Ga", 0.0, 0.0, 0.4936], ["Ga", 0.1667, 0.3333, 0.4936], ["Ga", 0.3333, 0.6667, 0.4936], ["Ga", 0.3333, 0.1667, 0.4936], ["Ga", 0.5, 0.5, 0.4936], ["Ga", 0.6667, 0.8333, 0.4936], ["Ga", 0.5, 0.0, 0.4936], ["Ga", 0.6667, 0.3333, 0.4936], ["Ga", 0.8333, 0.6667, 0.4936], ["Ga", 0.8333, 0.1667, 0.4936], ["N", 0.1667, 0.6667, 0.4798], ["N", 0.3333, 1.0, 0.4798], ["N", 0.1667, 0.1667, 0.4798], ["N", 0.3333, 0.5, 0.4798], ["N", 0.5, 0.8333, 0.4798], ["N", 0.5, 0.3333, 0.4798], ["N", 0.6667, 0.6667, 0.4798], ["N", 0.8333, 1.0, 0.4798], ["N", 0.6667, 0.1667, 0.4798], ["N", 0.8333, 0.5, 0.4798], ["N", 0.0, 0.8333, 0.4798], ["N", 1.0, 0.3333, 0.4798], ["Ga", 0.1667, 0.6667, 0.4375], ["Ga", 0.3333, 1.0, 0.4375], ["Ga", 0.1667, 0.1667, 0.4375], ["Ga", 0.3333, 0.5, 0.4375], ["Ga", 0.5, 0.8333, 0.4375], ["Ga", 0.5, 0.3333, 0.4375], ["Ga", 0.6667, 0.6667, 0.4375], ["Ga", 0.8333, 1.0, 0.4375], ["Ga", 0.6667, 0.1667, 0.4375], ["Ga", 0.8333, 0.5, 0.4375], ["Ga", 0.0, 0.8333, 0.4375], ["Ga", 1.0, 0.3333, 0.4375], ["N", 0.0, 0.5, 0.4237], ["N", 0.1667, 0.8333, 0.4237], ["N", 0.0, 0.0, 0.4237], ["N", 0.1667, 0.3333, 0.4237], ["N", 0.3333, 0.6667, 0.4237], ["N", 0.3333, 0.1667, 0.4237], ["N", 0.5, 0.5, 0.4237], ["N", 0.6667, 0.8333, 0.4237], ["N", 0.5, 0.0, 0.4237], ["N", 0.6667, 0.3333, 0.4237], ["N", 0.8333, 0.6667, 0.4237], ["N", 0.8333, 0.1667, 0.4237], ["Ga", 0.0, 0.5, 0.3815], ["Ga", 0.1667, 0.8333, 0.3815], ["Ga", 0.0, 0.0, 0.3815], ["Ga", 0.1667, 0.3333, 0.3815], ["Ga", 0.3333, 0.6667, 0.3815], ["Ga", 0.3333, 0.1667, 0.3815], ["Ga", 0.5, 0.5, 0.3815], ["Ga", 0.6667, 0.8333, 0.3815], ["Ga", 0.5, 0.0, 0.3815], ["Ga", 0.6667, 0.3333, 0.3815], ["Ga", 0.8333, 0.6667, 0.3815], ["Ga", 0.8333, 0.1667, 0.3815], ["N", 0.1667, 0.6667, 0.3676], ["N", 0.3333, 1.0, 0.3676], ["N", 0.1667, 0.1667, 0.3676], ["N", 0.3333, 0.5, 0.3676], ["N", 0.5, 0.8333, 0.3676], ["N", 0.5, 0.3333, 0.3676], ["N", 0.6667, 0.6667, 0.3676], ["N", 0.8333, 1.0, 0.3676], ["N", 0.6667, 0.1667, 0.3676], ["N", 0.8333, 0.5, 0.3676], ["N", 0.0, 0.8333, 0.3676], ["N", 1.0, 0.3333, 0.3676], ["H", 0.3333, 1.0, 0.3456], ["H", 0.1667, 0.1667, 0.3456], ["H", 0.3333, 0.5, 0.3456], ["H", 0.5, 0.8333, 0.3456], ["H", 0.6667, 0.6667, 0.3456], ["H", 0.6667, 0.1667, 0.3456], ["H", 0.8333, 0.5, 0.3456], ["H", 0.0, 0.8333, 0.3456], ["H", 1.0, 0.3333, 0.3456], ["Ga", 0.9934, 0.5006, 0.0022], ["Ga", 0.1652, 0.8408, 0.0026], ["Ga", 0.9973, 0.0019, 0.9991], ["Ga", 0.1637, 0.3329, 0.9979], ["Ga", 0.3279, 0.6679, 0.9991], ["Ga", 0.3352, 0.1706, 0.0022], ["Ga", 0.5005, 0.4991, 0.9975], ["Ga", 0.6593, 0.8323, 0.0016], ["Ga", 0.4951, 0.0003, 1.0], ["Ga", 0.6615, 0.331, 0.0004], ["Ga", 0.8317, 0.6694, 0.0018], ["Ga", 0.8302, 0.169, 1.0], ["N", 0.1631, 0.6693, 0.0136], ["N", 0.334, 0.0041, 0.0158], ["N", 0.1651, 0.1681, 0.0133], ["N", 0.3321, 0.5018, 0.0117], ["N", 0.4915, 0.8318, 0.0142], ["N", 0.5002, 0.3372, 0.0147], ["N", 0.6611, 0.6667, 0.014], ["N", 0.8296, 0.001, 0.0136], ["N", 0.6631, 0.1649, 0.014], ["N", 0.8267, 0.4997, 0.0148], ["N", 0.9979, 0.8386, 0.0152], ["N", 0.9982, 0.334, 0.0138], ["Ga", 0.167, 0.6672, 0.0561], ["Ga", 0.3343, 0.0009, 0.0569], ["Ga", 0.1662, 0.1668, 0.0556], ["Ga", 0.3337, 0.5002, 0.0547], ["Ga", 0.4985, 0.8331, 0.056], ["Ga", 0.5006, 0.3347, 0.0562], ["Ga", 0.6652, 0.666, 0.0558], ["Ga", 0.8333, 0.0003, 0.0557], ["Ga", 0.6662, 0.1662, 0.0559], ["Ga", 0.8321, 0.4998, 0.0565], ["Ga", 0.9997, 0.8346, 0.0566], ["Ga", 0.0002, 0.3328, 0.0558], ["N", 0.0, 0.5, 0.0699], ["N", 0.1667, 0.8333, 0.0699], ["N", 0.0, 0.0, 0.0699], ["N", 0.1667, 0.3333, 0.0699], ["N", 0.3333, 0.6667, 0.0699], ["N", 0.3333, 0.1667, 0.0699], ["N", 0.5, 0.5, 0.0699], ["N", 0.6667, 0.8333, 0.0699], ["N", 0.5, 0.0, 0.0699], ["N", 0.6667, 0.3333, 0.0699], ["N", 0.8333, 0.6667, 0.0699], ["N", 0.8333, 0.1667, 0.0699], ["Ga", 0.0, 0.5, 0.1121], ["Ga", 0.1667, 0.8333, 0.1121], ["Ga", 0.0, 0.0, 0.1121], ["Ga", 0.1667, 0.3333, 0.1121], ["Ga", 0.3333, 0.6667, 0.1121], ["Ga", 0.3333, 0.1667, 0.1121], ["Ga", 0.5, 0.5, 0.1121], ["Ga", 0.6667, 0.8333, 0.1121], ["Ga", 0.5, 0.0, 0.1121], ["Ga", 0.6667, 0.3333, 0.1121], ["Ga", 0.8333, 0.6667, 0.1121], ["Ga", 0.8333, 0.1667, 0.1121], ["N", 0.1667, 0.6667, 0.126], ["N", 0.3333, 1.0, 0.126], ["N", 0.1667, 0.1667, 0.126], ["N", 0.3333, 0.5, 0.126], ["N", 0.5, 0.8333, 0.126], ["N", 0.5, 0.3333, 0.126], ["N", 0.6667, 0.6667, 0.126], ["N", 0.8333, 1.0, 0.126], ["N", 0.6667, 0.1667, 0.126], ["N", 0.8333, 0.5, 0.126], ["N", 0.0, 0.8333, 0.126], ["N", 1.0, 0.3333, 0.126], ["Ga", 0.1667, 0.6667, 0.1682], ["Ga", 0.3333, 1.0, 0.1682], ["Ga", 0.1667, 0.1667, 0.1682], ["Ga", 0.3333, 0.5, 0.1682], ["Ga", 0.5, 0.8333, 0.1682], ["Ga", 0.5, 0.3333, 0.1682], ["Ga", 0.6667, 0.6667, 0.1682], ["Ga", 0.8333, 1.0, 0.1682], ["Ga", 0.6667, 0.1667, 0.1682], ["Ga", 0.8333, 0.5, 0.1682], ["Ga", 0.0, 0.8333, 0.1682], ["Ga", 1.0, 0.3333, 0.1682], ["N", 0.0, 0.5, 0.182], ["N", 0.1667, 0.8333, 0.182], ["N", 0.0, 0.0, 0.182], ["N", 0.1667, 0.3333, 0.182], ["N", 0.3333, 0.6667, 0.182], ["N", 0.3333, 0.1667, 0.182], ["N", 0.5, 0.5, 0.182], ["N", 0.6667, 0.8333, 0.182], ["N", 0.5, 0.0, 0.182], ["N", 0.6667, 0.3333, 0.182], ["N", 0.8333, 0.6667, 0.182], ["N", 0.8333, 0.1667, 0.182], ["Ga", 0.0, 0.5, 0.2243], ["Ga", 0.1667, 0.8333, 0.2243], ["Ga", 0.0, 0.0, 0.2243], ["Ga", 0.1667, 0.3333, 0.2243], ["Ga", 0.3333, 0.6667, 0.2243], ["Ga", 0.3333, 0.1667, 0.2243], ["Ga", 0.5, 0.5, 0.2243], ["Ga", 0.6667, 0.8333, 0.2243], ["Ga", 0.5, 0.0, 0.2243], ["Ga", 0.6667, 0.3333, 0.2243], ["Ga", 0.8333, 0.6667, 0.2243], ["Ga", 0.8333, 0.1667, 0.2243], ["N", 0.1667, 0.6667, 0.2381], ["N", 0.3333, 1.0, 0.2381], ["N", 0.1667, 0.1667, 0.2381], ["N", 0.3333, 0.5, 0.2381], ["N", 0.5, 0.8333, 0.2381], ["N", 0.5, 0.3333, 0.2381], ["N", 0.6667, 0.6667, 0.2381], ["N", 0.8333, 1.0, 0.2381], ["N", 0.6667, 0.1667, 0.2381], ["N", 0.8333, 0.5, 0.2381], ["N", 0.0, 0.8333, 0.2381], ["N", 1.0, 0.3333, 0.2381], ["H", 0.3333, 1.0, 0.2601], ["H", 0.1667, 0.1667, 0.2601], ["H", 0.3333, 0.5, 0.2601], ["H", 0.5, 0.8333, 0.2601], ["H", 0.6667, 0.6667, 0.2601], ["H", 0.6667, 0.1667, 0.2601], ["H", 0.8333, 0.5, 0.2601], ["H", 0.0, 0.8333, 0.2601], ["H", 1.0, 0.3333, 0.2601], ["O", 0.6396, 0.8635, 0.963], ["Ta", 0.5491, 0.0322, 0.7845], ["Ta", 0.1347, 0.9472, 0.7205], ["O", 0.7712, 0.4787, 0.9216], ["O", 0.9562, 0.9731, 0.6449], ["O", 0.5534, 0.8762, 0.807], ["Sn", 0.1206, 0.21, 0.9274], ["O", 0.1777, 0.8415, 0.6424], ["O", 0.143, 0.5997, 0.6977], ["O", 0.9549, 0.4441, 0.7694], ["O", 0.2528, 0.4857, 0.8527], ["O", 0.3206, 0.0931, 0.733], ["O", 0.8423, 0.7198, 0.9647], ["Sn", 0.8284, 0.8119, 0.6685], ["O", 0.9333, 0.1232, 0.9062], ["O", 0.7395, 0.9135, 0.8628], ["O", 0.6558, 0.3299, 0.6447], ["O", 0.5128, 0.6797, 0.8555], ["Sn", 0.5598, 0.3895, 0.9306], ["O", 0.9868, 0.0483, 0.9603], ["O", 0.0341, 0.9487, 0.7523], ["Ta", 0.0164, 0.6391, 0.7676], ["O", 0.5796, 0.6295, 0.7953], ["Sn", 0.8087, 0.9911, 0.9388], ["O", 0.659, 0.9818, 0.9127], ["O", 0.4983, 0.4987, 0.6442], ["O", 0.9668, 0.5474, 0.8693], ["O", 0.0809, 0.2916, 0.695], ["O", 0.0799, 0.7431, 0.7349], ["Ta", 0.3015, 0.0263, 0.9391], ["O", 0.6823, 0.3545, 0.6987], ["O", 0.4095, 0.0315, 0.8058], ["Sn", 0.4386, 0.0659, 0.8774], ["O", 0.7307, 0.6898, 0.8445], ["O", 0.6625, 0.314, 0.9608], ["O", 0.0827, 0.7236, 0.92], ["O", 0.3332, 0.485, 0.6866], ["O", 0.8351, 0.6812, 0.8861], ["O", 0.4391, 0.3217, 0.6958], ["Sn", 0.0924, 0.7146, 0.6736], ["O", 0.316, 0.1762, 0.6468], ["O", 0.808, 0.6372, 0.647], ["Sn", 0.1359, 0.5864, 0.9335], ["O", 0.8541, 0.6499, 0.7729], ["O", 0.8181, 0.907, 0.8028], ["O", 0.484, 0.7836, 0.6961], ["O", 0.244, 0.6095, 0.8963], ["O", 0.3381, 0.6447, 0.6448], ["O", 0.1638, 0.3466, 0.9588], ["Ta", 0.1473, 0.5833, 0.8544], ["O", 0.0043, 0.7648, 0.833], ["Ta", 0.6811, 0.1918, 0.6691], ["Ta", 0.5134, 0.2449, 0.7267], ["Ta", 0.9246, 0.1181, 0.7098], ["O", 0.5521, 0.5225, 0.894], ["O", 0.5537, 0.3975, 0.7534], ["O", 0.1592, 0.7636, 0.7907], ["O", 0.4645, 0.8981, 0.7538], ["O", 0.1766, 0.8966, 0.9649], ["O", 0.9738, 0.5039, 0.9629], ["O", 0.0514, 0.4939, 0.821], ["O", 0.368, 0.1868, 0.9627], ["O", 0.2525, 0.8857, 0.6973], ["Sn", 0.6245, 0.4618, 0.6706], ["O", 0.8278, 0.2139, 0.645], ["O", 0.5289, 0.101, 0.7011], ["O", 0.5193, 0.4962, 0.9583], ["Ta", 0.8617, 0.6135, 0.8484], ["Sn", 0.9271, 0.3081, 0.8033], ["Ta", 0.4846, 0.6549, 0.6704], ["Sn", 0.2112, 0.9103, 0.8216], ["Ta", 0.7726, 0.1028, 0.875], ["O", 0.4603, 0.9869, 0.9607], ["O", 0.7412, 0.4727, 0.8206], ["Sn", 0.6645, 0.5147, 0.7851], ["O", 0.7479, 0.2335, 0.9016], ["O", 0.2742, 0.0319, 0.8571], ["Sn", 0.4828, 0.8505, 0.9341], ["O", 0.987, 0.8037, 0.6913], ["O", 0.0247, 0.5258, 0.6465], ["O", 0.1763, 0.0649, 0.9194], ["O", 0.3143, 0.6865, 0.9575], ["O", 0.2748, 0.3645, 0.9045], ["O", 0.7906, 0.1677, 0.7003], ["O", 0.7959, 0.8222, 0.9177], ["Ta", 0.3706, 0.5361, 0.8856], ["O", 0.8215, 0.9317, 0.6996], ["O", 0.0029, 0.3998, 0.9179], ["Ta", 0.8238, 0.3315, 0.9349], ["Ta", 0.9878, 0.035, 0.7851], ["O", 0.6442, 0.6388, 0.6895], ["Sn", 0.4239, 0.9042, 0.7133], ["Ta", 0.6806, 0.7311, 0.884], ["O", 0.4662, 0.2007, 0.9104], ["Ta", 0.637, 0.78, 0.8209], ["O", 0.3675, 0.9272, 0.9105], ["O", 0.6462, 0.7947, 0.6459], ["O", 0.5785, 0.1747, 0.7563], ["O", 0.5042, 0.7079, 0.9092], ["O", 0.8204, 0.1799, 0.9591], ["O", 0.2518, 0.7674, 0.845], ["Sn", 0.2526, 0.263, 0.6754], ["O", 0.5965, 0.0651, 0.8597], ["O", 0.9285, 0.1091, 0.7493], ["O", 0.1129, 0.0891, 0.7004], ["O", 0.1647, 0.3323, 0.6434], ["Sn", 0.8963, 0.6929, 0.9272], ["O", 0.8837, 0.2234, 0.8473], ["O", 0.037, 0.2134, 0.7991], ["Sn", 0.1452, 0.4665, 0.6701], ["O", 0.5495, 0.0398, 0.6473], ["O", 0.122, 0.0173, 0.8053], ["O", 0.7333, 0.159, 0.7971]]}, "structure_after_r2scan": {"lattice_angstrom": [[9.567, 5.524, 0.0], [-9.567, 5.524, 0.0], [0.0, 0.0, 46.319]], "sites_fractional": [["Ga", 0.004, 0.5, 0.6062], ["Ga", 0.169, 0.8321, 0.604], ["Ga", 0.9963, 0.9937, 0.6067], ["Ga", 0.1684, 0.3292, 0.6034], ["Ga", 0.3344, 0.6639, 0.605], ["Ga", 0.3294, 0.1639, 0.6076], ["Ga", 0.5007, 0.4967, 0.6042], ["Ga", 0.667, 0.8303, 0.6063], ["Ga", 0.5041, 0.002, 0.6075], ["Ga", 0.6654, 0.3293, 0.6037], ["Ga", 0.8325, 0.6603, 0.6058], ["Ga", 0.8355, 0.1691, 0.6056], ["N", 0.1692, 0.6637, 0.5911], ["N", 0.3386, 0.0025, 0.5926], ["N", 0.1625, 0.1595, 0.5917], ["N", 0.3354, 0.498, 0.5909], ["N", 0.5011, 0.8336, 0.5931], ["N", 0.4983, 0.3292, 0.5916], ["N", 0.6688, 0.6649, 0.5915], ["N", 0.8306, 0.9994, 0.5926], ["N", 0.6677, 0.1652, 0.5911], ["N", 0.8355, 0.4964, 0.5922], ["N", 0.998, 0.8278, 0.5919], ["N", 0.0027, 0.3341, 0.5917], ["Ga", 0.167, 0.666, 0.5495], ["Ga", 0.3351, 0.0014, 0.5504], ["Ga", 0.1661, 0.165, 0.5499], ["Ga", 0.3338, 0.5, 0.5492], ["Ga", 0.5004, 0.8341, 0.5504], ["Ga", 0.499, 0.3322, 0.5497], ["Ga", 0.6673, 0.6668, 0.5497], ["Ga", 0.833, 0.0001, 0.5503], ["Ga", 0.6665, 0.1659, 0.5495], ["Ga", 0.8342, 0.5001, 0.5498], ["Ga", 0.9994, 0.8327, 0.5499], ["Ga", 0.0001, 0.3337, 0.5497], ["N", 0.0, 0.5, 0.5359], ["N", 0.1667, 0.8333, 0.5359], ["N", 0.0, 0.0, 0.5359], ["N", 0.1667, 0.3333, 0.5359], ["N", 0.3333, 0.6667, 0.5359], ["N", 0.3333, 0.1667, 0.5359], ["N", 0.5, 0.5, 0.5359], ["N", 0.6667, 0.8333, 0.5359], ["N", 0.5, 0.0, 0.5359], ["N", 0.6667, 0.3333, 0.5359], ["N", 0.8333, 0.6667, 0.5359], ["N", 0.8333, 0.1667, 0.5359], ["Ga", 0.0, 0.5, 0.4936], ["Ga", 0.1667, 0.8333, 0.4936], ["Ga", 0.0, 0.0, 0.4936], ["Ga", 0.1667, 0.3333, 0.4936], ["Ga", 0.3333, 0.6667, 0.4936], ["Ga", 0.3333, 0.1667, 0.4936], ["Ga", 0.5, 0.5, 0.4936], ["Ga", 0.6667, 0.8333, 0.4936], ["Ga", 0.5, 0.0, 0.4936], ["Ga", 0.6667, 0.3333, 0.4936], ["Ga", 0.8333, 0.6667, 0.4936], ["Ga", 0.8333, 0.1667, 0.4936], ["N", 0.1667, 0.6667, 0.4798], ["N", 0.3333, 1.0, 0.4798], ["N", 0.1667, 0.1667, 0.4798], ["N", 0.3333, 0.5, 0.4798], ["N", 0.5, 0.8333, 0.4798], ["N", 0.5, 0.3333, 0.4798], ["N", 0.6667, 0.6667, 0.4798], ["N", 0.8333, 1.0, 0.4798], ["N", 0.6667, 0.1667, 0.4798], ["N", 0.8333, 0.5, 0.4798], ["N", 0.0, 0.8333, 0.4798], ["N", 1.0, 0.3333, 0.4798], ["Ga", 0.1667, 0.6667, 0.4375], ["Ga", 0.3333, 1.0, 0.4375], ["Ga", 0.1667, 0.1667, 0.4375], ["Ga", 0.3333, 0.5, 0.4375], ["Ga", 0.5, 0.8333, 0.4375], ["Ga", 0.5, 0.3333, 0.4375], ["Ga", 0.6667, 0.6667, 0.4375], ["Ga", 0.8333, 1.0, 0.4375], ["Ga", 0.6667, 0.1667, 0.4375], ["Ga", 0.8333, 0.5, 0.4375], ["Ga", 0.0, 0.8333, 0.4375], ["Ga", 1.0, 0.3333, 0.4375], ["N", 0.0, 0.5, 0.4237], ["N", 0.1667, 0.8333, 0.4237], ["N", 0.0, 0.0, 0.4237], ["N", 0.1667, 0.3333, 0.4237], ["N", 0.3333, 0.6667, 0.4237], ["N", 0.3333, 0.1667, 0.4237], ["N", 0.5, 0.5, 0.4237], ["N", 0.6667, 0.8333, 0.4237], ["N", 0.5, 0.0, 0.4237], ["N", 0.6667, 0.3333, 0.4237], ["N", 0.8333, 0.6667, 0.4237], ["N", 0.8333, 0.1667, 0.4237], ["Ga", 0.0, 0.5, 0.3815], ["Ga", 0.1667, 0.8333, 0.3815], ["Ga", 0.0, 0.0, 0.3815], ["Ga", 0.1667, 0.3333, 0.3815], ["Ga", 0.3333, 0.6667, 0.3815], ["Ga", 0.3333, 0.1667, 0.3815], ["Ga", 0.5, 0.5, 0.3815], ["Ga", 0.6667, 0.8333, 0.3815], ["Ga", 0.5, 0.0, 0.3815], ["Ga", 0.6667, 0.3333, 0.3815], ["Ga", 0.8333, 0.6667, 0.3815], ["Ga", 0.8333, 0.1667, 0.3815], ["N", 0.1667, 0.6667, 0.3676], ["N", 0.3333, 1.0, 0.3676], ["N", 0.1667, 0.1667, 0.3676], ["N", 0.3333, 0.5, 0.3676], ["N", 0.5, 0.8333, 0.3676], ["N", 0.5, 0.3333, 0.3676], ["N", 0.6667, 0.6667, 0.3676], ["N", 0.8333, 1.0, 0.3676], ["N", 0.6667, 0.1667, 0.3676], ["N", 0.8333, 0.5, 0.3676], ["N", 0.0, 0.8333, 0.3676], ["N", 1.0, 0.3333, 0.3676], ["H", 0.3333, 1.0, 0.3456], ["H", 0.1667, 0.1667, 0.3456], ["H", 0.3333, 0.5, 0.3456], ["H", 0.5, 0.8333, 0.3456], ["H", 0.6667, 0.6667, 0.3456], ["H", 0.6667, 0.1667, 0.3456], ["H", 0.8333, 0.5, 0.3456], ["H", 0.0, 0.8333, 0.3456], ["H", 1.0, 0.3333, 0.3456], ["Ga", 0.9962, 0.5011, 0.002], ["Ga", 0.1675, 0.8414, 0.0023], ["Ga", 0.001, 0.0039, 0.9993], ["Ga", 0.1669, 0.334, 0.9979], ["Ga", 0.3316, 0.6688, 0.9992], ["Ga", 0.3383, 0.1712, 0.0019], ["Ga", 0.5032, 0.4995, 0.9974], ["Ga", 0.6623, 0.8331, 0.0016], ["Ga", 0.4974, 0.0007, 0.0], ["Ga", 0.6648, 0.3319, 0.0004], ["Ga", 0.8343, 0.6701, 0.0017], ["Ga", 0.8324, 0.1693, 0.0], ["N", 0.1659, 0.6701, 0.0133], ["N", 0.3361, 0.0045, 0.0156], ["N", 0.1686, 0.1696, 0.0132], ["N", 0.3351, 0.5026, 0.0117], ["N", 0.4949, 0.8328, 0.0141], ["N", 0.5031, 0.3377, 0.0145], ["N", 0.6639, 0.6673, 0.0138], ["N", 0.8326, 0.0021, 0.0135], ["N", 0.6655, 0.1655, 0.014], ["N", 0.8299, 0.5005, 0.0146], ["N", 0.0003, 0.8394, 0.0149], ["N", 0.0008, 0.3345, 0.0136], ["Ga", 0.1672, 0.6674, 0.056], ["Ga", 0.3344, 0.001, 0.0568], ["Ga", 0.1667, 0.1671, 0.0556], ["Ga", 0.334, 0.5002, 0.0548], ["Ga", 0.4988, 0.8333, 0.0561], ["Ga", 0.5009, 0.3346, 0.0562], ["Ga", 0.6655, 0.666, 0.0558], ["Ga", 0.8336, 0.0005, 0.0558], ["Ga", 0.6664, 0.1663, 0.056], ["Ga", 0.8323, 0.4999, 0.0564], ["Ga", 1.0, 0.8347, 0.0565], ["Ga", 0.0005, 0.3329, 0.0558], ["N", 0.0, 0.5, 0.0699], ["N", 0.1667, 0.8333, 0.0699], ["N", 0.0, 0.0, 0.0699], ["N", 0.1667, 0.3333, 0.0699], ["N", 0.3333, 0.6667, 0.0699], ["N", 0.3333, 0.1667, 0.0699], ["N", 0.5, 0.5, 0.0699], ["N", 0.6667, 0.8333, 0.0699], ["N", 0.5, 0.0, 0.0699], ["N", 0.6667, 0.3333, 0.0699], ["N", 0.8333, 0.6667, 0.0699], ["N", 0.8333, 0.1667, 0.0699], ["Ga", 0.0, 0.5, 0.1121], ["Ga", 0.1667, 0.8333, 0.1121], ["Ga", 0.0, 0.0, 0.1121], ["Ga", 0.1667, 0.3333, 0.1121], ["Ga", 0.3333, 0.6667, 0.1121], ["Ga", 0.3333, 0.1667, 0.1121], ["Ga", 0.5, 0.5, 0.1121], ["Ga", 0.6667, 0.8333, 0.1121], ["Ga", 0.5, 0.0, 0.1121], ["Ga", 0.6667, 0.3333, 0.1121], ["Ga", 0.8333, 0.6667, 0.1121], ["Ga", 0.8333, 0.1667, 0.1121], ["N", 0.1667, 0.6667, 0.126], ["N", 0.3333, 1.0, 0.126], ["N", 0.1667, 0.1667, 0.126], ["N", 0.3333, 0.5, 0.126], ["N", 0.5, 0.8333, 0.126], ["N", 0.5, 0.3333, 0.126], ["N", 0.6667, 0.6667, 0.126], ["N", 0.8333, 1.0, 0.126], ["N", 0.6667, 0.1667, 0.126], ["N", 0.8333, 0.5, 0.126], ["N", 0.0, 0.8333, 0.126], ["N", 1.0, 0.3333, 0.126], ["Ga", 0.1667, 0.6667, 0.1682], ["Ga", 0.3333, 1.0, 0.1682], ["Ga", 0.1667, 0.1667, 0.1682], ["Ga", 0.3333, 0.5, 0.1682], ["Ga", 0.5, 0.8333, 0.1682], ["Ga", 0.5, 0.3333, 0.1682], ["Ga", 0.6667, 0.6667, 0.1682], ["Ga", 0.8333, 1.0, 0.1682], ["Ga", 0.6667, 0.1667, 0.1682], ["Ga", 0.8333, 0.5, 0.1682], ["Ga", 0.0, 0.8333, 0.1682], ["Ga", 1.0, 0.3333, 0.1682], ["N", 0.0, 0.5, 0.182], ["N", 0.1667, 0.8333, 0.182], ["N", 0.0, 0.0, 0.182], ["N", 0.1667, 0.3333, 0.182], ["N", 0.3333, 0.6667, 0.182], ["N", 0.3333, 0.1667, 0.182], ["N", 0.5, 0.5, 0.182], ["N", 0.6667, 0.8333, 0.182], ["N", 0.5, 0.0, 0.182], ["N", 0.6667, 0.3333, 0.182], ["N", 0.8333, 0.6667, 0.182], ["N", 0.8333, 0.1667, 0.182], ["Ga", 0.0, 0.5, 0.2243], ["Ga", 0.1667, 0.8333, 0.2243], ["Ga", 0.0, 0.0, 0.2243], ["Ga", 0.1667, 0.3333, 0.2243], ["Ga", 0.3333, 0.6667, 0.2243], ["Ga", 0.3333, 0.1667, 0.2243], ["Ga", 0.5, 0.5, 0.2243], ["Ga", 0.6667, 0.8333, 0.2243], ["Ga", 0.5, 0.0, 0.2243], ["Ga", 0.6667, 0.3333, 0.2243], ["Ga", 0.8333, 0.6667, 0.2243], ["Ga", 0.8333, 0.1667, 0.2243], ["N", 0.1667, 0.6667, 0.2381], ["N", 0.3333, 1.0, 0.2381], ["N", 0.1667, 0.1667, 0.2381], ["N", 0.3333, 0.5, 0.2381], ["N", 0.5, 0.8333, 0.2381], ["N", 0.5, 0.3333, 0.2381], ["N", 0.6667, 0.6667, 0.2381], ["N", 0.8333, 1.0, 0.2381], ["N", 0.6667, 0.1667, 0.2381], ["N", 0.8333, 0.5, 0.2381], ["N", 0.0, 0.8333, 0.2381], ["N", 1.0, 0.3333, 0.2381], ["H", 0.3333, 1.0, 0.2601], ["H", 0.1667, 0.1667, 0.2601], ["H", 0.3333, 0.5, 0.2601], ["H", 0.5, 0.8333, 0.2601], ["H", 0.6667, 0.6667, 0.2601], ["H", 0.6667, 0.1667, 0.2601], ["H", 0.8333, 0.5, 0.2601], ["H", 0.0, 0.8333, 0.2601], ["H", 1.0, 0.3333, 0.2601], ["O", 0.6465, 0.8621, 0.9627], ["Ta", 0.5643, 0.0296, 0.7845], ["Ta", 0.1477, 0.9437, 0.7202], ["O", 0.7799, 0.4769, 0.9207], ["O", 0.9625, 0.9685, 0.6449], ["O", 0.5702, 0.8745, 0.8064], ["Sn", 0.1305, 0.2097, 0.9274], ["O", 0.1909, 0.8356, 0.642], ["O", 0.1537, 0.5957, 0.6975], ["O", 0.9746, 0.4414, 0.7687], ["O", 0.2673, 0.4855, 0.8527], ["O", 0.3331, 0.09, 0.7322], ["O", 0.8417, 0.7076, 0.9639], ["Sn", 0.8375, 0.8062, 0.6686], ["O", 0.9433, 0.122, 0.9059], ["O", 0.7507, 0.9121, 0.8628], ["O", 0.6608, 0.324, 0.6444], ["O", 0.5269, 0.6766, 0.8553], ["Sn", 0.5695, 0.39, 0.931], ["O", 0.9947, 0.047, 0.96], ["O", 0.0484, 0.9454, 0.7524], ["Ta", 0.0344, 0.6366, 0.7677], ["O", 0.5992, 0.6299, 0.7951], ["Sn", 0.8168, 0.991, 0.9388], ["O", 0.6677, 0.982, 0.9125], ["O", 0.506, 0.4936, 0.6442], ["O", 0.9822, 0.5496, 0.8698], ["O", 0.0879, 0.2851, 0.6947], ["O", 0.0955, 0.7407, 0.7349], ["Ta", 0.3074, 0.0229, 0.9389], ["O", 0.694, 0.3503, 0.6982], ["O", 0.4243, 0.029, 0.8054], ["Sn", 0.4543, 0.0694, 0.8779], ["O", 0.7452, 0.6884, 0.8448], ["O", 0.6709, 0.3165, 0.9607], ["O", 0.0956, 0.72, 0.9202], ["O", 0.3413, 0.479, 0.6867], ["O", 0.8526, 0.686, 0.8863], ["O", 0.45, 0.3161, 0.6954], ["Sn", 0.1031, 0.7098, 0.6732], ["O", 0.318, 0.1704, 0.6464], ["O", 0.8164, 0.6325, 0.6468], ["Sn", 0.1462, 0.5806, 0.9337], ["O", 0.871, 0.6457, 0.7725], ["O", 0.8356, 0.9048, 0.8033], ["O", 0.495, 0.7804, 0.6965], ["O", 0.2546, 0.6063, 0.8964], ["O", 0.3482, 0.6414, 0.6448], ["O", 0.1708, 0.3468, 0.9585], ["Ta", 0.1603, 0.5821, 0.8548], ["O", 0.0186, 0.7651, 0.8327], ["Ta", 0.6898, 0.1863, 0.6685], ["Ta", 0.5276, 0.2417, 0.7263], ["Ta", 0.9345, 0.1103, 0.71], ["O", 0.5661, 0.5226, 0.8943], ["O", 0.5721, 0.3969, 0.7531], ["O", 0.176, 0.7642, 0.7905], ["O", 0.4782, 0.8938, 0.7539], ["O", 0.1797, 0.8936, 0.9642], ["O", 0.9811, 0.5004, 0.9624], ["O", 0.0638, 0.4927, 0.8211], ["O", 0.3731, 0.1832, 0.9624], ["O", 0.2652, 0.8821, 0.6968], ["Sn", 0.6333, 0.4574, 0.6703], ["O", 0.8364, 0.2116, 0.6444], ["O", 0.5402, 0.096, 0.7011], ["O", 0.5198, 0.4914, 0.9581], ["Ta", 0.8772, 0.615, 0.8486], ["Sn", 0.9437, 0.3071, 0.8029], ["Ta", 0.4929, 0.6507, 0.6706], ["Sn", 0.227, 0.9095, 0.8217], ["Ta", 0.7857, 0.1026, 0.8749], ["O", 0.4659, 0.9852, 0.9605], ["O", 0.7568, 0.4728, 0.8208], ["Sn", 0.6812, 0.5128, 0.785], ["O", 0.7608, 0.2344, 0.901], ["O", 0.2926, 0.0347, 0.8564], ["Sn", 0.492, 0.8502, 0.934], ["O", 0.9991, 0.7996, 0.6908], ["O", 0.0324, 0.5212, 0.6466], ["O", 0.1856, 0.065, 0.9186], ["O", 0.3235, 0.6855, 0.9573], ["O", 0.2868, 0.3633, 0.9045], ["O", 0.7987, 0.156, 0.6994], ["O", 0.8075, 0.824, 0.9177], ["Ta", 0.3841, 0.5355, 0.8857], ["O", 0.8329, 0.9234, 0.7003], ["O", 0.012, 0.3963, 0.9175], ["Ta", 0.8326, 0.3311, 0.9347], ["Ta", 0.0037, 0.033, 0.7851], ["O", 0.653, 0.6331, 0.6891], ["Sn", 0.4345, 0.8999, 0.7138], ["Ta", 0.6946, 0.7308, 0.8842], ["O", 0.4779, 0.2032, 0.9103], ["Ta", 0.6533, 0.7793, 0.8209], ["O", 0.377, 0.9268, 0.9101], ["O", 0.6533, 0.7899, 0.646], ["O", 0.5901, 0.1696, 0.756], ["O", 0.5144, 0.7085, 0.9088], ["O", 0.8255, 0.1784, 0.959], ["O", 0.2648, 0.7649, 0.845], ["Sn", 0.2621, 0.26, 0.6755], ["O", 0.6096, 0.0665, 0.8593], ["O", 0.9383, 0.1029, 0.7497], ["O", 0.1224, 0.0842, 0.7003], ["O", 0.174, 0.3305, 0.6432], ["Sn", 0.9094, 0.6899, 0.9274], ["O", 0.8959, 0.2205, 0.8468], ["O", 0.0537, 0.2127, 0.7987], ["Sn", 0.1527, 0.4606, 0.6702], ["O", 0.5574, 0.0362, 0.6468], ["O", 0.1403, 0.0184, 0.8051], ["O", 0.7488, 0.16, 0.7965]]}, "definitions": "The barrier for holes is the channel's valence edge less the insulator's, and that for electrons is the insulator's conduction edge less the channel's. By our own rule, the glass's valence edge passes over one filled level for every 20 anions, which in oxides usually puts it 0.2 to 0.7 eV under the highest, and with nitrogen can put it further. Its conduction edge passes over up to as many empty levels that are spread over fewer than ten atoms.", "run_times": ["r²SCAN and HSE06 on the channel's crystal (4 atoms): 11 s on 16 vCPUs (Intel Xeon).", "melt, quench and vibrations of the glass with PET-MAD, 6 runs (104 atoms): 1,680 to 3,561 s each on 4 vCPUs (AMD EPYC).", "r²SCAN relaxation of the glass in the DFT code, 6 runs (104 atoms): 320 to 1,345 s each on 16 vCPUs (Intel Xeon).", "levels of the glass in the DFT code, once with HSE06 and twice with dielectric-dependent PBE0, 6 runs (104 atoms): 347 to 1,735 s each on 16 vCPUs (Intel Xeon).", "melt and quench of the insulator on the channel with PET-MAD, 10 runs (281 atoms): 1,075 to 1,643 s each on 16 vCPUs (AMD EPYC).", "r²SCAN relaxation of the stack in the DFT code, 10 runs (371 atoms): 473 to 1,008 s each on 16 vCPUs (Intel Xeon)."]}